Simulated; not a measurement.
{"formula": "C24H28B2CaN16O2", "space_group": "P-1", "property": "Bader charges", "method": {"name": "r²SCAN+rVV10, with Bader's analysis of the density", "program": "our DFT code", "known_error": "In our tests on over 100 crystals, our DFT code's and VASP's mean charges of an element differed by 0.01 e in the median, and by about 0.3 e at most, in perchlorates, where our DFT code's match a calculation with all the electrons."}, "notes": ["Sites are numbered by element in the order of the structure's list, and are given only where an element's atoms differ by 0.05 e or more.", "A Bader charge is not an oxidation state: in a salt it's usually smaller, and in an alloy it also counts how the atoms share the space.", "Our own script averages the atoms' charges, and gives any maximum of the density on a bond between two like atoms of a non-metal or metalloid to those atoms.", "The remaining notes are on the crystal's structure and ground state.", "The gap in r²SCAN+rVV10 is typically 20 to 30% too narrow, by our tests."], "structure": {"cell": {"a": 9.203, "b": 9.581, "c": 10.217, "alpha": 94.24, "beta": 107.75, "gamma": 117.26}, "sites": [["Ca", "1a", 0, 0, 0], ["B", "2i", 0.2664, 0.6263, 0.3531], ["C", "2i", 0.0096, 0.1835, 0.3107], ["C", "2i", 0.0502, 0.439, 0.8071], ["C", "2i", 0.0602, 0.3374, 0.3753], ["C", "2i", 0.117, 0.3548, 0.8815], ["C", "2i", 0.1652, 0.7991, 0.2084], ["C", "2i", 0.21, 0.3465, 0.2436], ["C", "2i", 0.2944, 0.2286, 0.6655], ["C", "2i", 0.3212, 0.8466, 0.5574], ["C", "2i", 0.3705, 0.6559, 0.6249], ["C", "2i", 0.3858, 0.8782, 0.7023], ["C", "2i", 0.3976, 0.2597, 0.587], ["C", "2i", 0.4455, 0.7038, 0.1912], ["O", "2i", 0.29, 0.1386, 0.0167], ["N", "2i", 0.0192, 0.7949, 0.1284], ["N", "2i", 0.1047, 0.1902, 0.2281], ["N", "2i", 0.1315, 0.6601, 0.2502], ["N", "2i", 0.1891, 0.4419, 0.3321], ["N", "2i", 0.3102, 0.7028, 0.5078], ["N", "2i", 0.3941, 0.2515, 0.8047], ["N", "2i", 0.4168, 0.7582, 0.7439], ["N", "2i", 0.4355, 0.6976, 0.3206], ["H", "2i", 0.016, 0.3807, 0.4468], ["H", "2i", 0.089, 0.9304, 0.6825], ["H", "2i", 0.1157, 0.5585, 0.7906], ["H", "2i", 0.1564, 0.1928, 0.631], ["H", "2i", 0.2534, 0.3909, 0.9388], ["H", "2i", 0.2807, 0.9115, 0.4868], ["H", "2i", 0.3015, 0.3943, 0.1912], ["H", "2i", 0.2976, 0.9007, 0.2385], ["H", "2i", 0.3255, 0.1809, 0.9387], ["H", "2i", 0.333, 0.6747, 0.0968], ["H", "2i", 0.3666, 0.2538, 0.4753], ["H", "2i", 0.3776, 0.5462, 0.6185], ["H", "2i", 0.4022, 0.1825, 0.1004], ["H", "2i", 0.408, 0.9771, 0.7787]], "relaxed_in": "r²SCAN+rVV10", "starting_structure": "a measured one from the Crystallography Open Database"}, "values": {"mean_charges_e": {"Ca": 1.65, "B": 2.32, "C": 0.6, "O": -1.32, "N": -1.44, "H": 0.18}, "charges_of_unlike_sites_e": {"C1": 0.43, "C2": 0.34, "C3": 0.35, "C4": 0.42, "C5": 1.04, "C6": 1.05, "C7": 0.42, "C8": 0.34, "C9": 1.04, "C10": 0.42, "C11": 0.34, "C12": 1.04, "N1": -1.33, "N2": -1.34, "N3": -1.56, "N4": -1.56, "N5": -1.57, "N6": -1.3, "N7": -1.3, "N8": -1.56, "H1": 0.09, "H2": 0.09, "H3": 0.12, "H4": 0.08, "H5": 0.09, "H6": 0.1, "H7": 0.11, "H8": 0.11, "H9": 0.63, "H10": 0.11, "H11": 0.11, "H12": 0.11, "H13": 0.63, "H14": 0.09}, "mean_basin_volumes_Å3": {"Ca": 12.5, "B": 1.4, "C": 10.3, "O": 20.4, "N": 14.2, "H": 5.8}}, "ground_state": {"method": "r²SCAN+rVV10", "program": "our DFT code", "energy_above_hull_meV_per_atom": 175, "magnetic_order": "none"}, "notes_on_the_results": {"notes": ["The basins leave out 6% of the cell, where the density is under 0.001 electrons per bohr³."]}, "run_times": {"this_property": ["Our DFT code, r²SCAN+rVV10 single point with Bader charges (73 atoms, 60 k-points): 58 s on 16 vCPUs (AMD EPYC)."]}}